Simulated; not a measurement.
{"material": "amorphous Si₅₆C₃₆H₈ at 2.192 g/cm³", "family": "covalent amorphous films", "design": {"base": "Si", "second": "H", "second_percent": 8, "third": "C", "third_percent": 36, "fourth": null, "fourth_percent": 0, "packing": 89}, "nominal_atomic_percent": {"C": 36.0, "H": 8.0, "Si": 56.0}, "method": "One cell of this glass, which learned potentials quenched from the melt and DFT then relaxed. One cell's values scatter about the glass's. Springs hindered gas molecules from forming while it was hot, and where there is Si they also hinder any O from bonding to C or H. The density is an input. So fast a quench leaves far more dangling bonds than a real film has, and the composition may really crystallise or unmix. VASP then calculated the cells in r²SCAN+rVV10 at one k-point, without spin. A cell counts as relaxed if no force is over 0.15 eV/Å. A learned potential proposes how the ions follow a strain or a field, and directions in which it slides are pinned. That can leave one cell's modulus a fifth too high. The moduli are Voigt's averages, an upper bound. Neighbours are counted within 0.4 Å of the sum of their covalent radii but not across four-membered rings, and their means are over the atoms other than hydrogen. The mean bond length averages each kind of bond's median, and leaves out bonds to hydrogen. The formation energy is from the elements' crystals and molecules, whose runs had their own cutoff and k-meshes, with no correction. The electrons' responses are plain r²SCAN's. The spectrum is of independent electrons on a finer mesh, with the empty bands raised by HSE06's shift. The index is at 633 nm, from ε∞ in a finite field, with that spectrum's dispersion. A defect's absorption can pull a cell's index below √ε∞.", "check_against_measurements": {"summary": "Against measurements on deposited films, at their measured densities, this method's mean error, and its root-mean-square error in a change, were: Young's modulus 15% high and 31% (9 cases, and 4 with no value); index 31% high and 76% (10 cases, and 7 with no value); dielectric constant κ 4% low and 23% (13 cases, and 1 with no value). Over amorphous materials of all sorts, they were 1% high and 2% for 50 bond lengths, and 1% high and 13% for 53 coordination numbers. The index did no better than predicting no change. No formation energy or thermal conductivity was compared.", "properties": {"Young's modulus": {"bar": "missed, with an error in a change of 31%, against a bar of 22% and 143% for predicting no change", "least_change_taken_as_resolved": "37%"}, "dielectric constant κ": {"bar": "missed, with an error in a change of 23%, against a bar of 15% and 40% for predicting no change", "least_change_taken_as_resolved": "27%"}, "mean bond length": {"bar": "missed, with an error in a change of 2.7% among films, against a bar of 2% and 22% for predicting no change", "least_change_taken_as_resolved": "4%"}, "mean coordination number": {"bar": "missed, with an error in a change of 13% (15% among films), against a bar of 10% and 69% for predicting no change", "least_change_taken_as_resolved": "17%"}}, "failed": {"refractive index": "an error in a change of 76%, against a bar of 3.5% and 18% for predicting no change"}}, "atoms_in_the_cell": {"C": 38, "H": 8, "Si": 59}, "density_g_per_cm3": 2.192, "youngs_modulus_gpa": 137.65, "mean_coordination": 3.814, "mean_bond_length_angstrom": 2.02, "formation_energy_ev_per_atom": 0.281, "pressure_gpa": -5.79, "static_dielectric_constant": 11.933, "refractive_index": 3.128, "bulk_modulus_gpa": 71.733, "shear_modulus_gpa": 58.317, "electronic_dielectric_constant": 8.562, "hse06_gap_between_levels_at_gamma_ev": 0.851, "failures": [], "structure_from_the_learned_potential": {"cubic_cell_side_angstrom": 11.713, "positions_angstrom": {"C": [[0.681, 4.002, 8.308], [10.276, 1.557, 3.388], [1.478, 3.385, 9.474], [2.726, 6.078, 9.823], [7.835, 2.462, 5.137], [1.776, 4.284, 0.7], [0.523, 10.615, 2.18], [4.535, 2.596, 0.621], [9.211, 4.603, 3.665], [7.82, 11.537, 4.401], [11.006, 9.006, 11.099], [6.003, 11.032, 10.143], [9.697, 0.17, 6.361], [10.812, 2.999, 5.902], [2.961, 10.297, 6.953], [11.322, 5.52, 10.632], [3.456, 4.042, 7.486], [8.022, 1.809, 10.395], [6.918, 0.403, 7.56], [0.977, 1.557, 1.909], [5.35, 1.415, 3.479], [4.294, 1.688, 9.157], [10.834, 1.629, 8.883], [10.85, 6.045, 5.672], [9.842, 0.163, 0.583], [8.115, 9.227, 6.571], [10.338, 7.879, 8.657], [0.498, 4.181, 3.455], [0.279, 10.647, 8.403], [9.075, 10.798, 9.277], [7.966, 9.468, 11.633], [8.554, 6.84, 11.328], [10.261, 9.577, 4.177], [6.694, 0.143, 1.263], [7.732, 2.362, 1.998], [0.654, 0.012, 5.182], [1.668, 1.525, 7.117], [2.918, 10.707, 9.917]], "H": [[5.592, 10.288, 3.202], [3.985, 4.775, 2.277], [5.327, 9.521, 0.629], [1.908, 6.35, 7.044], [2.889, 11.388, 0.849], [6.595, 7.727, 4.767], [1.981, 6.389, 2.565], [11.548, 6.064, 1.561]], "Si": [[7.703, 4.168, 2.54], [6.401, 10.445, 0.171], [0.619, 2.78, 0.598], [4.338, 0.058, 9.938], [5.116, 3.501, 6.664], [1.52, 4.95, 10.649], [10.359, 4.123, 11.629], [1.368, 11.47, 9.679], [10.237, 6.408, 7.405], [4.374, 11.026, 6.085], [11.04, 0.525, 1.913], [9.615, 2.699, 9.799], [8.242, 1.14, 0.606], [5.221, 1.256, 7.46], [1.71, 2.744, 3.228], [1.828, 4.843, 6.987], [0.076, 8.911, 9.266], [5.718, 9.407, 9.114], [8.416, 8.096, 1.082], [4.07, 4.955, 9.122], [10.316, 7.185, 10.54], [7.517, 0.238, 9.342], [10.055, 8.271, 2.872], [10.822, 1.207, 5.204], [7.564, 8.207, 10.248], [10.36, 11.652, 8.212], [7.818, 7.538, 5.601], [6.439, 11.507, 3.172], [9.575, 10.41, 11.145], [8.148, 5.012, 0.178], [3.346, 3.612, 1.576], [6.495, 10.235, 7.042], [11.713, 2.515, 7.456], [4.772, 3.046, 10.545], [6.408, 4.715, 8.301], [0.178, 4.55, 5.297], [8.085, 5.631, 6.916], [3.401, 9.509, 8.564], [2.782, 2.507, 8.357], [8.833, 9.041, 8.423], [11.564, 9.101, 1.222], [0.544, 1.845, 10.162], [2.074, 0.027, 2.031], [3.787, 0.493, 4.041], [1.027, 5.359, 2.086], [7.037, 3.482, 10.278], [8.438, 1.499, 3.592], [9.063, 10.372, 5.306], [6.124, 2.98, 4.443], [0.017, 10.502, 3.943], [9.037, 3.851, 5.486], [10.812, 4.787, 8.945], [7.95, 0.858, 6.077], [1.405, 11.252, 6.93], [2.178, 7.621, 9.172], [10.563, 3.472, 2.942], [5.809, 1.779, 1.666], [9.655, 6.402, 4.32], [1.961, 1.418, 5.186]]}}, "structure_relaxed_by_dft": {"cubic_cell_side_angstrom": 11.713, "positions_angstrom": {"C": [[0.674, 4.029, 8.294], [10.27, 1.578, 3.367], [1.482, 3.386, 9.472], [2.708, 6.081, 9.839], [7.834, 2.47, 5.145], [1.766, 4.269, 0.693], [0.566, 10.622, 2.216], [4.482, 2.52, 0.614], [9.18, 4.611, 3.678], [7.825, 11.541, 4.404], [11.012, 9.004, 11.11], [6.002, 11.056, 10.14], [9.692, 0.184, 6.363], [10.813, 2.995, 5.896], [2.919, 10.213, 6.898], [11.295, 5.482, 10.656], [3.457, 4.053, 7.492], [8.034, 1.81, 10.41], [6.906, 0.414, 7.554], [1.014, 1.546, 1.918], [5.355, 1.408, 3.491], [4.281, 1.7, 9.158], [10.836, 1.637, 8.898], [10.854, 6.018, 5.682], [9.863, 0.137, 0.592], [8.126, 9.222, 6.565], [10.354, 7.877, 8.666], [0.481, 4.189, 3.437], [0.272, 10.644, 8.392], [9.065, 10.799, 9.249], [7.953, 9.482, 11.583], [8.52, 6.824, 11.316], [10.233, 9.614, 4.161], [6.706, 0.121, 1.272], [7.717, 2.351, 2.003], [0.64, 0.015, 5.189], [1.654, 1.519, 7.125], [2.942, 10.704, 9.903]], "H": [[5.582, 10.275, 3.194], [4.023, 4.792, 2.171], [5.313, 9.493, 0.593], [1.92, 6.338, 7.01], [2.949, 11.333, 0.893], [6.628, 7.723, 4.727], [2.042, 6.349, 2.568], [11.603, 6.142, 1.557]], "Si": [[7.648, 4.154, 2.575], [6.378, 10.447, 0.158], [0.693, 2.709, 0.558], [4.328, 0.1, 10.006], [5.118, 3.497, 6.683], [1.501, 4.925, 10.642], [10.351, 4.09, 0.008], [1.408, 11.473, 9.623], [10.245, 6.398, 7.41], [4.349, 11.022, 6.114], [11.063, 0.543, 1.937], [9.639, 2.711, 9.844], [8.233, 1.129, 0.617], [5.194, 1.242, 7.448], [1.709, 2.759, 3.249], [1.831, 4.842, 6.971], [0.093, 8.921, 9.25], [5.712, 9.425, 9.105], [8.579, 8.158, 0.948], [4.075, 4.955, 9.152], [10.326, 7.153, 10.52], [7.512, 0.253, 9.329], [9.987, 8.269, 2.914], [10.814, 1.21, 5.187], [7.53, 8.213, 10.197], [10.358, 11.667, 8.202], [7.828, 7.532, 5.6], [6.438, 11.496, 3.182], [9.551, 10.446, 11.09], [8.128, 4.992, 0.203], [3.341, 3.597, 1.584], [6.503, 10.238, 7.03], [0.006, 2.527, 7.454], [4.769, 3.032, 10.557], [6.413, 4.731, 8.315], [0.19, 4.537, 5.288], [8.076, 5.628, 6.934], [3.4, 9.5, 8.528], [2.773, 2.52, 8.355], [8.835, 9.033, 8.402], [11.35, 9.34, 1.206], [0.567, 1.845, 10.136], [2.141, 0.023, 2.068], [3.789, 0.483, 4.08], [1.043, 5.36, 2.085], [7.021, 3.474, 10.295], [8.431, 1.497, 3.594], [9.053, 10.392, 5.322], [6.114, 2.975, 4.46], [0.038, 10.475, 3.978], [9.043, 3.852, 5.51], [10.789, 4.77, 8.943], [7.935, 0.867, 6.078], [1.408, 11.233, 6.911], [2.203, 7.667, 9.264], [10.532, 3.511, 2.94], [5.795, 1.754, 1.664], [9.65, 6.37, 4.354], [1.968, 1.422, 5.201]]}}, "run_times": ["melt and quenches on learned NEPs in LAMMPS, and an anneal on PET-MAD-S 1.6, 6 runs (105 to 110 atoms): 2,515 to 2,701 s each on 4 vCPUs (Intel Xeon).", "r²SCAN+rVV10 relaxation in VASP, 6 runs (105 to 110 atoms): 324 to 1,068 s each on 16 vCPUs (AMD EPYC, Intel Xeon).", "r²SCAN response to a field in VASP, 3 runs (105 to 110 atoms): 1,860 to 2,554 s each on 16 vCPUs (AMD EPYC).", "r²SCAN response to a field in VASP (again, by damped steps, as the Born charges had missed their sum rule) (105 atoms): 8,225 s on 16 vCPUs (AMD EPYC).", "r²SCAN+rVV10 force constants in VASP, 3 runs (105 to 110 atoms): 699 to 1,003 s each on 16 vCPUs (AMD EPYC).", "r²SCAN+rVV10 elastic constants in VASP, 6 runs (105 to 110 atoms): 854 to 1,481 s each on 16 vCPUs (AMD EPYC, Intel Xeon).", "HSE06 levels in VASP, 4 runs (105 to 110 atoms): 124 to 706 s each on 16 vCPUs (AMD EPYC, Intel Xeon).", "r²SCAN optical spectrum in VASP, 4 runs (105 to 110 atoms): 390 to 1,032 s each on 16 vCPUs (AMD EPYC, Intel Xeon).", "r²SCAN response to a field in VASP, with no result: 49 s on 16 vCPUs (Intel Xeon)."]}